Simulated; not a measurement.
{"formula": "SrIrSn2", "space_group": "P2_1/m", "property": "plasma frequency and Fermi velocity", "method": {"name": "r²SCAN", "program": "The DFT code and BoltzTraP2 26.3.1", "known_error": "In our tests on 28 metals, its plasma frequencies missed the measured ones by 13% in the median and were mostly too high, most of all in the magnets Fe and FeSn, at 1.7 and 2.6 times the measured."}, "notes": ["BoltzTraP2 interpolated the bands from 780 irreducible k-points. The sums over the Fermi surface are at 300 K, without spin–orbit coupling. The plasma frequency is Drude's, unscreened. All electrons are taken to have one mean free path λ, which isn't calculated. Correlations that make electrons heavier are left out."], "structure": {"cell": {"a": 4.713, "b": 4.623, "c": 9.781, "beta": 103.5}, "sites": [["Sr", "2e", 0.1169, 0.25, 0.2213], ["Ir", "2e", 0.3178, 0.25, 0.6388], ["Sn", "2e", 0.4412, 0.25, 0.9096], ["Sn", "2e", 0.7512, 0.25, 0.5016]], "relaxed_in": "r²SCAN", "starting_structure": "a calculated one from the Alexandria database"}, "values": {"plasma_frequency_eV": 4.3, "rms_fermi_velocity_1e5_m_per_s": 6.18, "resistivity_times_mean_free_path_1e-16_ohm_m2": 17.0, "lowest_plasma_frequency_eV": 3.26, "highest_plasma_frequency_eV": 5.0, "resistivity_times_mean_free_path_along_best_axis_1e-16_ohm_m2": 12.5, "resistivity_times_mean_free_path_along_worst_axis_1e-16_ohm_m2": 27.2}, "ground_state": {"method": "r²SCAN", "program": "dft", "energy_above_hull_meV_per_atom": 0, "magnetic_order": "none"}, "notes_on_the_results": {"notes": ["The plasma frequency is 5.00 eV along b, 4.44 at 2° from a and 3.26 at 2° from the normal to the ab plane, with a root mean square of 4.30. On their own k-mesh, these sums have 0.48 states per eV and atom at the Fermi level.", "The resistivity times λ is 12.5 × 10⁻¹⁶ Ω m² along b, 16.9 at 3° from a and 27.2 at 3° from the normal to the ab plane, with a harmonic mean of 17.0."]}, "run_times": {"this_property": ["r²SCAN single point with band energies, 5 runs (8 atoms, 252 k-points): from 12 s (bands at 111 k-points) to 20 s (bands at 780 k-points) on 16 vCPUs (AMD EPYC), summing to 76 s.", "BoltzTraP2, band interpolation and Boltzmann transport, 3 runs (8 atoms, 6 bands): from 4 s (111 irreducible k-points) to 6 s (780 irreducible k-points) on 4 vCPUs, summing to 15 s.", "Together these used 21 vCPU-minutes."]}}